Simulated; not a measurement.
{"formula": "AgCd2AlO4", "space_group": "I-42m", "property": "point defect", "of": {"defect": "Cd vacancy"}, "method": {"name": "r²SCAN supercell at one k-point, searched from several starting structures in PBEsol, corrected for its size, and set against HSE06's band edges", "program": "VASP 6.6.1, with our DFT code for the band edges and the permittivity, and pydefect 0.10.1 for the correction", "known_error": "This sort of defect wasn't checked systematically, but donors' levels deeper than 0.1 eV were 0.4 eV from measured ones on average, and anion vacancies' 0.6 eV, and localised holes were up to 0.8 eV too deep; formation energies were 0.5 eV off for Schottky and Frenkel pairs, nearly all in halides, and a like calculation of neutral oxygen vacancies was 0.8 eV off."}, "notes": ["Charges from +2 to −2 were calculated, in a supercell of 64 atoms whose images lie 10.2 Å apart. There, at one mean-value k-point, away from Γ, VASP relaxed 16 defect structures with PBEsol, and then, with r²SCAN, the best at each charge that the defect held. A relaxation stops, often at its first step in the second functional, once it is predicted to gain under 4 meV more in the first or 8 meV in the second, and that gain is counted. One that runs out of steps may have up to 50 meV left. The size correction (after Kumagai and Oba) uses a static permittivity of 9.7 to 19.1 by axis.", "At a charge of 0 or above, the vacancy's holes can bond the anions around it in many ways. So further starting structures brought those anions together, or moved one towards the empty site. The most promising new structures, if any, were also relaxed in r²SCAN, and count where it finds them clearly lower. A still lower one isn't ruled out.", "The remaining notes are on the crystal's structure and ground state.", "r²SCAN puts Cu's and Ag's filled d levels too high, so such a compound's gap is typically 0.8 to 1.5 eV too narrow, and can close."], "caution": "Some of these results are doubtful; see the notes after them.", "structure": {"cell": {"a": 5.116, "c": 8.756}, "sites": [["Ag", "2a", 0, 0, 0], ["Cd", "4d", 0, 0.5, 0.25], ["Al", "2b", 0, 0, 0.5], ["O", "8i", 0.2011, 0.2011, 0.3854]], "relaxed_in": "r²SCAN", "starting_structure": "a calculated one from the Alexandria database"}, "values": {"host_band_gap_eV": 1.36, "stable_charges": [0, -1, -2], "further_charges_may_be_stable": true, "transition_levels": [{"charges": "0/-1", "above_valence_band_eV": null, "below_conduction_band_eV": null}, {"charges": "-1/-2", "above_valence_band_eV": 1.21, "below_conduction_band_eV": 0.15, "kind": "hole localised at the defect"}], "formation_energy_with_fermi_level_at_valence_band_top_eV": {"0": null, "-1": 3.97, "-2": 5.18}, "formation_energy_with_fermi_level_in_mid_gap_eV": 3.29, "growth_for_these_energies": {"chemical_potentials_from_elements_at_0_K_eV": {"Cd": -1.6}, "in_equilibrium_with": ["the phases into which the crystal would decompose, in its place", "elemental Ag", "solid CdO from the Materials Project", "solid AgAlO₂ from the Materials Project", "solid Al₂O₃ from the Materials Project"]}, "unpaired_electrons": {"-1": 1, "-2": 0}}, "ground_state": {"method": "r²SCAN", "program": "our DFT code", "energy_above_hull_meV_per_atom": 93, "magnetic_order": "none"}, "notes_on_the_results": {"notes": ["Aligned by the mean electrostatic potential, HSE06's valence-band top lies 0.81 eV below r²SCAN's, and its conduction-band bottom 0.30 eV above r²SCAN's, whose gap is 0.25 eV with the supercell's settings. Unless it is said below, a deep level stays put while those edges move, so its depth changes by that edge's shift.", "The level (0/−1) isn't given: a further hole may well be held like the one before it, but this method can't show how deeply. At the level (−1/−2) the hole is localised on a single Ag (one with 3 O neighbours). Its energy is taken from the orbital that it empties, in the distorted cell with that orbital filled, since r²SCAN would spread it out, and moves with the valence-band top from r²SCAN to HSE06. It isn't known whether the defect can turn positive.", "At a charge of −2, its 4 nearest O (at first 2.19 Å away) move about 0.1 Å outwards. At a charge of −1 the defect has the localised hole. 62% of its orbital is on one Ag, with 18% in all on two O nearby. The Ag's 3 bonds to O, of 2.15 to 2.52 Å, shorten by between 0.02 and 0.28 Å. The Ag moves 0.25 Å relative to those neighbours.", "By these energies the crystal can't form from O₂ at 1000 K and 1 bar (−1.10 eV for O), so, of the growths that its competing phases allow, the one that needs the least of that gas is taken, whether or not it is the best. These energies put the crystal 93 meV per atom above its competing phases of other formulas, so it is taken as level with them, which narrows the chemical potentials' range or fixes them.", "These further numbers aren't settled. States at a charge of +1 and 0 aren't counted, since this method can't put a further, loosely held hole on the same footing as the trapped first one. If they are counted, then by r²SCAN's own states, at +2, +1, 0, −1 and −2, without the trapped one, (+1/0) lies 0.03 eV above the valence-band top, and (0/−1) lies 0.06 eV above the valence-band top. A carrier in a wide orbital is counted from its band edge there, and moves with it from r²SCAN to HSE06. The energy of so spread a hole depends on the cell. At its one k-point, the perfect crystal's highest filled level lies 0.06 eV below the valence-band top.", "With the Fermi level at the valence-band top, Al on Cd's site and a distant vacancy of Al together cost 1.7 eV less, so there this vacancy may turn into such a pair. With the Fermi level at the valence-band top, Ag on Cd's site and a distant vacancy of Ag together cost 1.3 eV less, so there this vacancy may turn into such a pair. By this method a hole also traps itself in the perfect crystal, by 0.47 eV, so no more than the rest of its depth binds it to the defect.", "These numbers aren't settled, and are only for information. With the Fermi level at the valence-band top, the formation energy came out at 3.79 eV or less at a charge of 0. A bound isn't a run's energy, but that of the next charge with a weakly bound carrier added.", "No growth is in equilibrium with so unstable a crystal. Its own atoms' chemical potentials are on average 0.09 eV higher than those that are used, and one element's may be many times that, which would shift the formation energies, but not the levels."]}, "run_times": {"this_property": ["Our DFT code, r²SCAN single point (8 atoms, 75 k-points): 6 s on 4 vCPUs (AMD EPYC).", "Our DFT code, HSE06 single point with band energies (8 atoms, 147 k-points, bands at 2 k-points): 8.9 min on 16 vCPUs (AMD EPYC).", "Our DFT code, r²SCAN single point with band energies (8 atoms, 6×6×6 k-mesh, bands at 4 k-points): 7 s on 4 vCPUs (AMD EPYC).", "Our DFT code, r²SCAN DFPT Γ-point phonons, permittivity and Born charges with their ground state (8 atoms, 300 k-points, 9×9×9 k-mesh for the density and further k-points of its own for the field's response): 67 s on 16 vCPUs (AMD EPYC).", "Our DFT code, r²SCAN DFPT Γ-point phonons with their ground state (8 atoms, 12×12×12 k-mesh): 79 s on 16 vCPUs (AMD EPYC).", "pydefect, finite-size charge corrections, 20 runs: 2 to 4 s each on 4 vCPUs (AMD EPYC), summing to 50 s.", "Its runs, timed or not, include those on the perfect crystal, and any on an element, but not those behind its hull of competing phases."]}}